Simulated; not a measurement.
{"formula": "RbTlMgCl6", "space_group": "P312", "property": "Bader charges", "method": {"name": "r²SCAN+rVV10, with Bader's analysis of the density", "program": "our DFT code", "known_error": "In our tests on over 100 crystals, our DFT code's and VASP's mean charges of an element differed by 0.01 e in the median, and by about 0.3 e at most, in perchlorates, where our DFT code's match a calculation with all the electrons."}, "notes": ["A Bader charge is not an oxidation state: in a salt it's usually smaller, and in an alloy it also counts how the atoms share the space.", "Our own script averages the atoms' charges, and gives any maximum of the density on a bond between two like atoms of a non-metal or metalloid to those atoms.", "The values leave out spin–orbit coupling.", "The remaining notes are on the crystal's structure and ground state.", "The gap of a halide in r²SCAN+rVV10 is typically 25 to 35% too narrow, by our tests."], "structure": {"cell": {"a": 6.605, "c": 7.167}, "sites": [["Rb", "1a", 0, 0, 0], ["Tl", "1d", "1/3", "2/3", 0.5], ["Mg", "1f", "2/3", "1/3", 0.5], ["Cl", "6l", 0.3764, 0.0113, 0.2952]], "relaxed_in": "r²SCAN+rVV10", "starting_structure": "a calculated one from the Alexandria database"}, "values": {"mean_charges_e": {"Rb": 0.89, "Tl": 1.41, "Mg": 1.74, "Cl": -0.67}, "mean_basin_volumes_Å3": {"Rb": 28.8, "Tl": 17.6, "Mg": 5.5, "Cl": 33.4}}, "ground_state": {"method": "r²SCAN+rVV10", "program": "our DFT code", "energy_above_hull_meV_per_atom": 16, "magnetic_order": "none"}, "notes_on_the_results": {"notes": ["The basins leave out 7% of the cell, where the density is under 0.001 electrons per bohr³."]}, "run_times": {"this_property": ["Our DFT code, r²SCAN+rVV10 single point with Bader charges (9 atoms, 150 k-points): 23 s on 4 vCPUs (Intel Xeon)."]}}